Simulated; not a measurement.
{"formula": "Mg3P2", "space_group": "Ia-3", "property": "elastic stiffness", "method": {"name": "r²SCAN, from the stresses under strains of about 1% with the atoms relaxed, at 0 K", "program": "dft", "known_error": "In our tests of r²SCAN on semiconductors and insulators without moments, the bulk modulus was typically 6% from the measured one (167 crystals), and the shear modulus 4%, mostly too high (57)."}, "notes": ["The constants are the independent ones, in Voigt's notation.", "The first three moduli are a polycrystal's, as Hill's means of Reuss's and Voigt's bounds, and they give the sound speeds and the Debye temperature. The hydrostatic bulk modulus is a single crystal's, in the limit of zero pressure. The minimum conductivity is Cahill's estimate of what vibrations alone would carry in the same solid fully disordered, at high temperature, and isn't the crystal's.", "An elastically stable crystal can still have unstable vibrations.", "The remaining notes are on the crystal's structure and ground state.", "The gap in r²SCAN is typically 20 to 30% too narrow, by our tests."], "structure": {"cell": {"a": 12.011}, "sites": [["Mg", "48e", 0.1038, 0.1362, 0.6299], ["P", "8a", 0, 0, 0], ["P", "24d", 0.2737, 0, 0.25]], "relaxed_in": "r²SCAN", "starting_structure": "a measured one from the Crystallography Open Database"}, "values": {"bulk_modulus_GPa": 61.7, "shear_modulus_GPa": 35.6, "young_modulus_GPa": 89.6, "poisson_ratio": 0.26, "elastically_stable": true, "elastic_constants_GPa": {"C11": 97.7, "C12": 43.7, "C44": 42.9}, "density_g_per_cm3": 2.07, "hydrostatic_bulk_modulus_GPa": 61.7, "bulk_modulus_bounds_GPa": [61.7, 61.7], "shear_modulus_bounds_GPa": [34.7, 36.5], "universal_anisotropy_index": 0.26, "bulk_over_shear_modulus": 1.73, "young_moduli_along_x_y_z_GPa": [70.7, 70.7, 70.7], "linear_compressibilities_along_x_y_z_per_TPa": [5.4, 5.4, 5.4], "longitudinal_sound_speed_km_per_s": 7.27, "transverse_sound_speed_km_per_s": 4.15, "mean_sound_speed_km_per_s": 4.61, "debye_temperature_K": 493, "minimum_lattice_thermal_conductivity_W_per_m_K": 1.1}, "measured": ["Measured: density 2.06 g/cm³ (cubic, anti-Mn2O3 type).", "Measured: density 2.055 g/cm³.", "Measured: density 2.05 g/cm³."], "ground_state": {"method": "r²SCAN", "program": "dft", "energy_above_hull_meV_per_atom": 0, "magnetic_order": "none"}, "run_times": {"this_property": ["r²SCAN relaxation in a fixed cell for the elastic constants, 3 runs (40 atoms, 3×3×3 k-mesh): from 12 s (2 steps) to 33 s (4 steps) on 16 vCPUs (AMD EPYC), summing to 69 s."]}}